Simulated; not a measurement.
{"formula": "Hf2TiPd4Sb4", "space_group": "Pm", "property": "magnetic ground state among collinear orders", "method": {"name": "r²SCAN", "program": "dft", "known_error": "On metals with no moment on V to Ni or in an f shell in our tests, it told rightly whether a magnet has a net moment or is an antiferromagnet in 4 of 7, gave moments to 7 of 18 that have no magnetic order, and made weak magnets' moments several times too large. Its competing phases and elements may have used any of our builds. Put on one zero, their energies agreed within 0.13 meV per atom in nine of ten, but about one magnetic run in fifty ended in another state."}, "notes": ["The moments are spins alone, and a site's is that within a sphere whose radius is about 0.4 of its atom's shortest bond.", "A label such as Hf1 counts that element's sites, in the structure's order.", "The values with spin–orbit coupling rest on a further run, with no atom moved and the spins started along c. All the others leave it out."], "caution": "Some of these results are doubtful; see the notes after them.", "values": {"magnetic_order": "antiferromagnetic", "kind_of_order_is_decided_in_this_method": false, "net_moment_μB_per_formula_unit": 0.0, "site_moments_μB": {"Hf1": [0.03, -0.03], "Ti": [0.25, -0.25]}, "with_spin_orbit": {"sizes_of_spin_moments_μB": {"Ti": 0.28}}, "without_it_on_the_same_k_points": {"sizes_of_spin_moments_μB": {"Ti": 0.28}}}, "structure": {"cell": {"a": 6.775, "b": 4.131, "c": 7.939, "beta": 90.6}, "sites": [["Hf", "1a", 0, 0, 0], ["Hf", "1b", 0.0847, 0.5, 0.4005], ["Ti", "1a", 0.5147, 0, 0.9014], ["Pd", "1a", 0.3924, 0, 0.2693], ["Pd", "1a", 0.9275, 0, 0.6368], ["Pd", "1b", 0.1654, 0.5, 0.7638], ["Pd", "1b", 0.702, 0.5, 0.1294], ["Sb", "1a", 0.3345, 0, 0.594], ["Sb", "1a", 0.7892, 0, 0.3246], ["Sb", "1b", 0.2972, 0.5, 0.0767], ["Sb", "1b", 0.759, 0.5, 0.7965]], "relaxed_in": "r²SCAN", "starting_structure": "a calculated one from the Open Quantum Materials Database"}, "ground_state": {"method": "r²SCAN", "program": "dft", "energy_above_hull_meV_per_atom": 91}, "notes_on_the_results": {"notes": ["The magnetic order is undecided, since the lowest states are too close to rank with confidence. The values are for one of them. Spins are opposed in all of the Ti–Ti pairs at 4.13 Å. The spins form alternating (010) layers, 4.1 Å apart. Only some starts reach its moments, and DFT often gives such a metal moments that the real one lacks, so this one's may not be real.", "This is the lowest state found from ten collinear starts. With the full k-points, and relaxed only where that promised a gain, this state lies 1.1 meV per Ti below the state without moments. Relaxing this order promised next to no gain, so its structure is the one to which the parallel start relaxed."]}}